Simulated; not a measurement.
{"formula": "RaPb2S3", "space_group": "Immm", "property": "relaxed structure and formation energy", "method": {"name": "r²SCAN+rVV10", "program": "dft", "known_error": "On compounds with a large volume per atom in our tests, it missed measured formation enthalpies by 0.06 eV per atom and volumes by 1.7% on average."}, "notes": ["A learned potential took the relaxation's first steps, and DFT finished it. No distortion of lower symmetry was looked for, except any that an order of spins or orbitals brings, so the crystal may be unstable against one.", "The values with spin–orbit coupling rest on a further run, with no atom moved. All the others leave it out. In our tests on four compounds of Pb, formation energies lay 0.12 eV per atom below measured enthalpies on average without the coupling, and 0.03 below with it.", "The hull is built from a list of measured and predicted phases of these elements, in the same method. Most of those were relaxed by a learned potential and then loosely by DFT, which in a few left the potential's cell as it was.", "Without spin–orbit coupling, which lowers free atoms of Tl, Pb, Bi and Po, the cohesive energy is too high.", "A label such as S1 counts that element's sites, in the structure's order.", "The formation energy is relative to bcc Ra, fcc Pb and orthorhombic S₈.", "Our list of phases has no other structure of this formula, so none was compared.", "Nearly all the compounds of Ra from which the hull is built are copies of like elements' compounds, so a missing competing phase is likelier than usual.", "Radium has no stable isotope, so this crystal is radioactive.", "Without spin–orbit coupling, the gap in r²SCAN+rVV10 of a compound of Pb, Bi or Po can be far wider than the real one, as it is in PbTe and Bi₂Te₃.", "With spin–orbit coupling a gap in r²SCAN+rVV10 is usually too narrow, so it needn't be nearer the real one than the gap without."], "values": {"formation_energy_eV_per_atom": -1.184, "energy_above_hull_meV_per_atom": 27, "cohesive_energy_eV_per_atom": 4.04, "band_gap_eV": 1.81, "gap_is_direct": false, "least_direct_gap_eV": 1.91, "density_g_per_cm3": 6.96, "volume_Å3_per_atom": 29.29, "magnetic_order": "none", "formation_energy_with_spin_orbit_eV_per_atom": -1.101, "band_gap_with_spin_orbit_eV": 1.15, "least_direct_gap_with_spin_orbit_eV": 1.23, "dimensions_of_bonding": 3, "is_polar": false, "nearest_neighbours_Å": {"Pb–S": 2.94, "Ra–S": 3.1}, "neighbours": {"Ra": "6 S (2 at 3.10 and 4 at 3.21 Å) [RaS₆ octahedron, angles 85 to 95°]", "Pb": "6 S (2 at 2.94, 2 at 3.08 and 2 at 3.10 Å) [PbS₆ octahedron, angles 88 to 95°]", "S1": "4 Pb at 3.08 Å and 2 Ra at 3.10 Å", "S2": "4 Pb (2 at 2.94 and 2 at 3.10 Å) and 2 Ra at 3.21 Å"}, "lowest_mixture_of_other_formulas": [{"formula": "PbS", "space_group": "Fm-3m", "share_of_atoms": 0.667, "formation_energy_eV_per_atom": -0.671, "structure_is_from": "the Materials Project"}, {"formula": "RaS", "space_group": "Fm-3m", "share_of_atoms": 0.333, "formation_energy_eV_per_atom": -2.289, "structure_is_by_analogy": true}], "energy_above_that_mixture_meV_per_atom": 27}, "structure": {"cell": {"a": 4.325, "b": 6.194, "c": 13.119}, "sites": [["Ra", "2a", 0, 0, 0], ["Pb", "4i", 0, 0, 0.333], ["S", "2d", 0.5, 0, 0.5], ["S", "4j", 0.5, 0, 0.1809]], "relaxed_in": "r²SCAN+rVV10", "before_relaxation": {"source": "a guess, made by putting other elements into another crystal's structure, with its cell estimated from like compounds, by learned potentials and a fit to DFT's volumes", "space_group": "Immm", "cell": {"a": 4.367, "b": 6.224, "c": 13.178}, "sites": [["Ra", "2a", 0, 0, 0], ["Pb", "4i", 0, 0, 0.3331], ["S", "2d", 0.5, 0, 0.5], ["S", "4j", 0.5, 0, 0.1844]]}}, "notes_on_the_results": {"notes": ["Through its 6 S, Ra shares edges with 2 Ra and 10 Pb, and corners with 2 Ra (Ra–S–Ra 180°) and 4 Pb. Through its 6 S, Pb shares edges with 5 Ra and 7 Pb, and corners with 2 Ra and 4 Pb (Pb–S–Pb 173 to 180°).", "The relaxed crystal is itself among the listed phases, one built by analogy with a form of BaPb₂S₃.", "No moments survive from a start with parallel spins.", "The band gap is indirect, from the zone-boundary point k = (0.5, 0.5, 0.5) to the zone-boundary point k = (0.5, 0.5, 0). At their nearest, the two edges' k-points lie 0.24 Å⁻¹ apart. The least direct gap lies at the zone-boundary point k = (0.5, 0.5, 0.5). Here k is in the reciprocal axes of the conventional cell."]}, "run_times": {"relaxation_and_ground_state": ["The learned potential PET-MAD, first guess at the structure, which DFT may not use (6 atoms): 14 s on 4 vCPUs (Intel Xeon).", "r²SCAN+rVV10 single point, 2 runs (6 atoms, 48 k-points): 11 s and 43 s (spin-polarised) on 4 vCPUs (Intel Xeon).", "r²SCAN+rVV10 relaxation (6 atoms, 48 k-points, 9 steps): 89 s on 4 vCPUs (Intel Xeon).", "r²SCAN+rVV10 relaxation (6 atoms, 240 k-points, 6 steps): 26 s on 16 vCPUs (Intel Xeon).", "r²SCAN+rVV10 single point with band energies, 3 runs (6 atoms, 48 k-points): from 13 s (bands at 11 k-points) to 17 s (bands at 80 k-points) on 4 vCPUs (Intel Xeon), summing to 45 s.", "r²SCAN+rVV10+SOC single point with band energies (6 atoms, 48 k-points, bands at 11 k-points): 40 s on 4 vCPUs (Intel Xeon).", "r²SCAN+rVV10+SOC single point with band energies (6 atoms, 48 k-points, with a search for the band edges over many further k-points): 68 s on 16 vCPUs (Intel Xeon).", "Together these used 41 vCPU-minutes."]}}